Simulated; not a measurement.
{"material": "amorphous Si₀.₉Sn₀.₁O₂ on GaN", "family": "amorphous insulators on GaN and silicon carbide", "design": {"channel": "GaN", "host": "Si", "guest": "Sn", "share": 0.1, "nitrogen": 0}, "what": "one periodic stack of amorphous Si₀.₉Sn₀.₁O₂ and GaN(0001), with two interfaces", "formula": "Ga120Sn4H18N120O89Si36", "method": "Quenched from the melt with the learned potential PET-MAD, and partly relaxed in r²SCAN with the channel's inner planes held. The barriers use this stack's line-up, HSE06 edges for the channel, and dielectric-dependent PBE0 edges for the vibrating glass. The channel is two mirrored halves, whose backs are capped with hydrogen and face each other across a gap.", "check_against_measurements": {"summary": "Barriers for holes were compared with 18 photoemission values from three groups, mostly of simple oxides on GaN. A change of insulator within one group's values was 0.63 eV off, against 1.03 eV for predicting no change, but among the metal oxides alone it was hardly better than predicting no change. Barriers for electrons failed the same check (1.6 eV off, no better than no change), and oxynitrides, the interface's own dipole and the other properties are unchecked.", "properties": {"barrier for holes": {"bar": "missed, with an error in a change of 0.63 eV, where 0.5 was allowed and predicting no change gives 1.03", "least_change_taken_as_resolved": "0.65 eV"}}, "failed": {"barrier for electrons": "an error in a change of 1.63 eV, against a bar of 0.50 and 1.60 for predicting no change"}}, "known_limit": "Against 12 measured cases on GaN and SiC, ten of this method's conduction edges were within about 0.8 eV, as often high as low. MgO's was about 3 eV too low, and that of an oxide of Al and Ti 1.5 eV too high. So a change in the barrier for electrons between insulators was no better than predicting none.", "caveats": ["By our own rule, a cell is partly crystallised if its cations' strongest Bragg peak is over half a perfect crystal's. Glassy ones have 0.15 to 0.4 of it, and some lie between.", "The hybrid's gaps of these glasses can miss those of real films by about 2 eV either way. Silica's is 9.9 eV against a measured 8.9 (Afanas'ev and Stesmans, 2000), and MgO's barriers on GaN are 2.3 eV for holes and 0.1 for electrons, against a measured 1.2 and 2.8 (Supardan and colleagues, 2019)."], "against_photoemission": "This very pair wasn't compared. In the check's SiO₂ on GaN, the barrier for holes is within 0.1 eV of the median of 2 series of measurements (whose values span 1.2 eV). This design may miss by another amount.", "quench_ps": 13.8, "partly_crystallised": false, "strongest_bragg_peak_of_the_cations": 0.214, "barriers_ev": {"electrons": 3.886, "holes": 2.482}, "r2scan_gap_at_one_k_point_ev": 2.296, "largest_force_left_ev_angstrom": 0.06, "structure_from_learned_potential": {"lattice_angstrom": [[9.567, 5.524, 0.0], [-9.567, 5.524, 0.0], [0.0, 0.0, 48.211]], "sites_fractional": [["Ga", 0.0043, 0.5091, 0.5826], ["Ga", 0.1692, 0.846, 0.5824], ["Ga", 0.9987, 0.9987, 0.5829], ["Ga", 0.1691, 0.3404, 0.5855], ["Ga", 0.3322, 0.6759, 0.5847], ["Ga", 0.3449, 0.1624, 0.5845], ["Ga", 0.4992, 0.5014, 0.5816], ["Ga", 0.6784, 0.8406, 0.5819], ["Ga", 0.5082, 0.0044, 0.5792], ["Ga", 0.6721, 0.3409, 0.5786], ["Ga", 0.8367, 0.6738, 0.5752], ["Ga", 0.8413, 0.1782, 0.5824], ["N", 0.1691, 0.6781, 0.5693], ["N", 0.3387, 0.9994, 0.5675], ["N", 0.173, 0.1693, 0.5726], ["N", 0.3349, 0.5086, 0.5704], ["N", 0.5051, 0.835, 0.5694], ["N", 0.4999, 0.3363, 0.5685], ["N", 0.6676, 0.6703, 0.5685], ["N", 0.8367, 0.0102, 0.5677], ["N", 0.6719, 0.1711, 0.567], ["N", 0.8383, 0.5085, 0.5674], ["N", 0.0027, 0.8376, 0.5668], ["N", 0.0072, 0.3436, 0.5684], ["Ga", 0.1672, 0.6684, 0.5288], ["Ga", 0.3336, 0.9999, 0.5277], ["Ga", 0.1679, 0.1678, 0.53], ["Ga", 0.3321, 0.5011, 0.5293], ["Ga", 0.4999, 0.8326, 0.5285], ["Ga", 0.4989, 0.3329, 0.5282], ["Ga", 0.6652, 0.6672, 0.5273], ["Ga", 0.8336, 0.0018, 0.528], ["Ga", 0.668, 0.1664, 0.5274], ["Ga", 0.8348, 0.5, 0.527], ["Ga", 0.0022, 0.8354, 0.5269], ["Ga", 0.0011, 0.3343, 0.5286], ["N", 0.0, 0.5, 0.5148], ["N", 0.1667, 0.8333, 0.5148], ["N", 0.0, 0.0, 0.5148], ["N", 0.1667, 0.3333, 0.5148], ["N", 0.3333, 0.6667, 0.5148], ["N", 0.3333, 0.1667, 0.5148], ["N", 0.5, 0.5, 0.5148], ["N", 0.6667, 0.8333, 0.5148], ["N", 0.5, 0.0, 0.5148], ["N", 0.6667, 0.3333, 0.5148], ["N", 0.8333, 0.6667, 0.5148], ["N", 0.8333, 0.1667, 0.5148], ["Ga", 0.0, 0.5, 0.4742], ["Ga", 0.1667, 0.8333, 0.4742], ["Ga", 0.0, 0.0, 0.4742], ["Ga", 0.1667, 0.3333, 0.4742], ["Ga", 0.3333, 0.6667, 0.4742], ["Ga", 0.3333, 0.1667, 0.4742], ["Ga", 0.5, 0.5, 0.4742], ["Ga", 0.6667, 0.8333, 0.4742], ["Ga", 0.5, 0.0, 0.4742], ["Ga", 0.6667, 0.3333, 0.4742], ["Ga", 0.8333, 0.6667, 0.4742], ["Ga", 0.8333, 0.1667, 0.4742], ["N", 0.1667, 0.6667, 0.461], ["N", 0.3333, 1.0, 0.461], ["N", 0.1667, 0.1667, 0.461], ["N", 0.3333, 0.5, 0.461], ["N", 0.5, 0.8333, 0.461], ["N", 0.5, 0.3333, 0.461], ["N", 0.6667, 0.6667, 0.461], ["N", 0.8333, 1.0, 0.461], ["N", 0.6667, 0.1667, 0.461], ["N", 0.8333, 0.5, 0.461], ["N", 0.0, 0.8333, 0.461], ["N", 1.0, 0.3333, 0.461], ["Ga", 0.1667, 0.6667, 0.4204], ["Ga", 0.3333, 1.0, 0.4204], ["Ga", 0.1667, 0.1667, 0.4204], ["Ga", 0.3333, 0.5, 0.4204], ["Ga", 0.5, 0.8333, 0.4204], ["Ga", 0.5, 0.3333, 0.4204], ["Ga", 0.6667, 0.6667, 0.4204], ["Ga", 0.8333, 1.0, 0.4204], ["Ga", 0.6667, 0.1667, 0.4204], ["Ga", 0.8333, 0.5, 0.4204], ["Ga", 0.0, 0.8333, 0.4204], ["Ga", 1.0, 0.3333, 0.4204], ["N", 0.0, 0.5, 0.4071], ["N", 0.1667, 0.8333, 0.4071], ["N", 0.0, 0.0, 0.4071], ["N", 0.1667, 0.3333, 0.4071], ["N", 0.3333, 0.6667, 0.4071], ["N", 0.3333, 0.1667, 0.4071], ["N", 0.5, 0.5, 0.4071], ["N", 0.6667, 0.8333, 0.4071], ["N", 0.5, 0.0, 0.4071], ["N", 0.6667, 0.3333, 0.4071], ["N", 0.8333, 0.6667, 0.4071], ["N", 0.8333, 0.1667, 0.4071], ["Ga", 0.0, 0.5, 0.3665], ["Ga", 0.1667, 0.8333, 0.3665], ["Ga", 0.0, 0.0, 0.3665], ["Ga", 0.1667, 0.3333, 0.3665], ["Ga", 0.3333, 0.6667, 0.3665], ["Ga", 0.3333, 0.1667, 0.3665], ["Ga", 0.5, 0.5, 0.3665], ["Ga", 0.6667, 0.8333, 0.3665], ["Ga", 0.5, 0.0, 0.3665], ["Ga", 0.6667, 0.3333, 0.3665], ["Ga", 0.8333, 0.6667, 0.3665], ["Ga", 0.8333, 0.1667, 0.3665], ["N", 0.1667, 0.6667, 0.3532], ["N", 0.3333, 1.0, 0.3532], ["N", 0.1667, 0.1667, 0.3532], ["N", 0.3333, 0.5, 0.3532], ["N", 0.5, 0.8333, 0.3532], ["N", 0.5, 0.3333, 0.3532], ["N", 0.6667, 0.6667, 0.3532], ["N", 0.8333, 1.0, 0.3532], ["N", 0.6667, 0.1667, 0.3532], ["N", 0.8333, 0.5, 0.3532], ["N", 0.0, 0.8333, 0.3532], ["N", 1.0, 0.3333, 0.3532], ["H", 0.3333, 1.0, 0.3321], ["H", 0.1667, 0.1667, 0.3321], ["H", 0.3333, 0.5, 0.3321], ["H", 0.5, 0.8333, 0.3321], ["H", 0.6667, 0.6667, 0.3321], ["H", 0.6667, 0.1667, 0.3321], ["H", 0.8333, 0.5, 0.3321], ["H", 0.0, 0.8333, 0.3321], ["H", 1.0, 0.3333, 0.3321], ["Ga", 0.9997, 0.4972, 0.9996], ["Ga", 0.1643, 0.8295, 0.0005], ["Ga", 0.0059, 0.9987, 0.004], ["Ga", 0.1706, 0.3255, 0.9994], ["Ga", 0.3324, 0.6657, 0.999], ["Ga", 0.3385, 0.167, 0.9978], ["Ga", 0.4972, 0.4985, 0.0064], ["Ga", 0.6702, 0.8375, 0.0044], ["Ga", 0.4965, 0.9968, 0.9967], ["Ga", 0.6668, 0.3357, 0.9966], ["Ga", 0.8358, 0.6684, 0.0004], ["Ga", 0.8273, 0.1595, 0.9997], ["N", 0.1671, 0.6632, 0.0131], ["N", 0.3322, 0.9972, 0.0126], ["N", 0.1731, 0.1635, 0.0149], ["N", 0.3301, 0.4979, 0.0132], ["N", 0.5017, 0.8332, 0.013], ["N", 0.5028, 0.3354, 0.0131], ["N", 0.6648, 0.6664, 0.0132], ["N", 0.8379, 0.9987, 0.0146], ["N", 0.6616, 0.1666, 0.0117], ["N", 0.8333, 0.5011, 0.0132], ["N", 0.9996, 0.831, 0.0157], ["N", 0.0007, 0.3255, 0.0119], ["Ga", 0.1662, 0.6662, 0.0535], ["Ga", 0.3331, 0.9996, 0.053], ["Ga", 0.1687, 0.1668, 0.0545], ["Ga", 0.3311, 0.4998, 0.0543], ["Ga", 0.499, 0.834, 0.0538], ["Ga", 0.5007, 0.3313, 0.054], ["Ga", 0.6681, 0.6672, 0.0549], ["Ga", 0.8348, 0.0011, 0.055], ["Ga", 0.665, 0.1667, 0.0526], ["Ga", 0.8332, 0.4997, 0.0533], ["Ga", 0.0005, 0.8328, 0.0549], ["Ga", 0.0001, 0.3322, 0.053], ["N", 0.0, 0.5, 0.0671], ["N", 0.1667, 0.8333, 0.0671], ["N", 0.0, 0.0, 0.0671], ["N", 0.1667, 0.3333, 0.0671], ["N", 0.3333, 0.6667, 0.0671], ["N", 0.3333, 0.1667, 0.0671], ["N", 0.5, 0.5, 0.0671], ["N", 0.6667, 0.8333, 0.0671], ["N", 0.5, 0.0, 0.0671], ["N", 0.6667, 0.3333, 0.0671], ["N", 0.8333, 0.6667, 0.0671], ["N", 0.8333, 0.1667, 0.0671], ["Ga", 0.0, 0.5, 0.1077], ["Ga", 0.1667, 0.8333, 0.1077], ["Ga", 0.0, 0.0, 0.1077], ["Ga", 0.1667, 0.3333, 0.1077], ["Ga", 0.3333, 0.6667, 0.1077], ["Ga", 0.3333, 0.1667, 0.1077], ["Ga", 0.5, 0.5, 0.1077], ["Ga", 0.6667, 0.8333, 0.1077], ["Ga", 0.5, 0.0, 0.1077], ["Ga", 0.6667, 0.3333, 0.1077], ["Ga", 0.8333, 0.6667, 0.1077], ["Ga", 0.8333, 0.1667, 0.1077], ["N", 0.1667, 0.6667, 0.121], ["N", 0.3333, 1.0, 0.121], ["N", 0.1667, 0.1667, 0.121], ["N", 0.3333, 0.5, 0.121], ["N", 0.5, 0.8333, 0.121], ["N", 0.5, 0.3333, 0.121], ["N", 0.6667, 0.6667, 0.121], ["N", 0.8333, 1.0, 0.121], ["N", 0.6667, 0.1667, 0.121], ["N", 0.8333, 0.5, 0.121], ["N", 0.0, 0.8333, 0.121], ["N", 1.0, 0.3333, 0.121], ["Ga", 0.1667, 0.6667, 0.1616], ["Ga", 0.3333, 1.0, 0.1616], ["Ga", 0.1667, 0.1667, 0.1616], ["Ga", 0.3333, 0.5, 0.1616], ["Ga", 0.5, 0.8333, 0.1616], ["Ga", 0.5, 0.3333, 0.1616], ["Ga", 0.6667, 0.6667, 0.1616], ["Ga", 0.8333, 1.0, 0.1616], ["Ga", 0.6667, 0.1667, 0.1616], ["Ga", 0.8333, 0.5, 0.1616], ["Ga", 0.0, 0.8333, 0.1616], ["Ga", 1.0, 0.3333, 0.1616], ["N", 0.0, 0.5, 0.1749], ["N", 0.1667, 0.8333, 0.1749], ["N", 0.0, 0.0, 0.1749], ["N", 0.1667, 0.3333, 0.1749], ["N", 0.3333, 0.6667, 0.1749], ["N", 0.3333, 0.1667, 0.1749], ["N", 0.5, 0.5, 0.1749], ["N", 0.6667, 0.8333, 0.1749], ["N", 0.5, 0.0, 0.1749], ["N", 0.6667, 0.3333, 0.1749], ["N", 0.8333, 0.6667, 0.1749], ["N", 0.8333, 0.1667, 0.1749], ["Ga", 0.0, 0.5, 0.2155], ["Ga", 0.1667, 0.8333, 0.2155], ["Ga", 0.0, 0.0, 0.2155], ["Ga", 0.1667, 0.3333, 0.2155], ["Ga", 0.3333, 0.6667, 0.2155], ["Ga", 0.3333, 0.1667, 0.2155], ["Ga", 0.5, 0.5, 0.2155], ["Ga", 0.6667, 0.8333, 0.2155], ["Ga", 0.5, 0.0, 0.2155], ["Ga", 0.6667, 0.3333, 0.2155], ["Ga", 0.8333, 0.6667, 0.2155], ["Ga", 0.8333, 0.1667, 0.2155], ["N", 0.1667, 0.6667, 0.2288], ["N", 0.3333, 1.0, 0.2288], ["N", 0.1667, 0.1667, 0.2288], ["N", 0.3333, 0.5, 0.2288], ["N", 0.5, 0.8333, 0.2288], ["N", 0.5, 0.3333, 0.2288], ["N", 0.6667, 0.6667, 0.2288], ["N", 0.8333, 1.0, 0.2288], ["N", 0.6667, 0.1667, 0.2288], ["N", 0.8333, 0.5, 0.2288], ["N", 0.0, 0.8333, 0.2288], ["N", 1.0, 0.3333, 0.2288], ["H", 0.3333, 1.0, 0.2499], ["H", 0.1667, 0.1667, 0.2499], ["H", 0.3333, 0.5, 0.2499], ["H", 0.5, 0.8333, 0.2499], ["H", 0.6667, 0.6667, 0.2499], ["H", 0.6667, 0.1667, 0.2499], ["H", 0.8333, 0.5, 0.2499], ["H", 0.0, 0.8333, 0.2499], ["H", 1.0, 0.3333, 0.2499], ["O", 0.1018, 0.8967, 0.822], ["O", 0.7095, 0.3282, 0.6147], ["O", 0.8863, 0.5192, 0.9176], ["O", 0.4264, 0.6136, 0.8086], ["O", 0.9605, 0.3787, 0.6769], ["Si", 0.8833, 0.0813, 0.8251], ["O", 0.9969, 0.6036, 0.8663], ["O", 0.489, 0.3064, 0.688], ["O", 0.9772, 0.0378, 0.8436], ["Si", 0.6118, 0.9204, 0.6409], ["O", 0.4401, 0.1413, 0.6153], ["O", 0.1064, 0.805, 0.9647], ["O", 0.5824, 0.7784, 0.6218], ["Si", 0.7615, 0.2551, 0.8467], ["O", 0.731, 0.8352, 0.7542], ["O", 0.209, 0.1595, 0.7267], ["Si", 0.8269, 0.131, 0.9373], ["O", 0.3428, 0.6571, 0.9618], ["O", 0.0413, 0.2394, 0.7064], ["O", 0.7411, 0.4543, 0.7412], ["O", 0.1527, 0.1331, 0.9167], ["O", 0.3583, 0.1693, 0.8393], ["O", 0.5729, 0.8751, 0.8812], ["Si", 0.4257, 0.7957, 0.943], ["O", 0.2296, 0.2827, 0.9659], ["Si", 0.5446, 0.5744, 0.8163], ["O", 0.7481, 0.4809, 0.6873], ["Si", 0.4618, 0.9209, 0.8919], ["O", 0.8067, 0.2609, 0.9295], ["O", 0.5216, 0.5102, 0.6192], ["O", 0.6805, 0.6727, 0.7975], ["O", 0.4143, 0.6493, 0.7169], ["O", 0.4397, 0.9449, 0.7702], ["Si", 0.3777, 0.2413, 0.809], ["O", 0.4336, 0.1738, 0.7863], ["O", 0.8165, 0.3419, 0.8756], ["O", 0.5989, 0.0344, 0.6196], ["O", 0.8672, 0.8909, 0.6103], ["O", 0.7113, 0.3877, 0.9602], ["Si", 0.8594, 0.5005, 0.8847], ["O", 0.479, 0.8764, 0.661], ["O", 0.5755, 0.8047, 0.9346], ["O", 0.5591, 0.0546, 0.9122], ["O", 0.2043, 0.4211, 0.7811], ["O", 0.4454, 0.9306, 0.9613], ["Si", 0.4512, 0.1418, 0.8619], ["O", 0.2745, 0.777, 0.7278], ["Si", 0.049, 0.8134, 0.7926], ["Si", 0.8019, 0.8347, 0.7248], ["Si", 0.272, 0.6507, 0.7099], ["O", 0.7368, 0.5363, 0.8779], ["O", 0.0345, 0.1694, 0.7595], ["Si", 0.5405, 0.6499, 0.7006], ["O", 0.2547, 0.0809, 0.6652], ["O", 0.6679, 0.235, 0.7092], ["Si", 0.0549, 0.1363, 0.728], ["O", 0.2244, 0.2086, 0.7988], ["Si", 0.7276, 0.6713, 0.8682], ["O", 0.0374, 0.0065, 0.9642], ["Si", 0.1103, 0.1644, 0.9465], ["Si", 0.4845, 0.1055, 0.7627], ["Si", 0.8494, 0.8734, 0.6436], ["Si", 0.1543, 0.9435, 0.6472], ["Sn", 0.0059, 0.3648, 0.6377], ["O", 0.3952, 0.9739, 0.8682], ["O", 0.9371, 0.8534, 0.7808], ["Si", 0.7806, 0.8278, 0.7854], ["O", 0.5923, 0.6159, 0.8483], ["Si", 0.0177, 0.9175, 0.8474], ["O", 0.8378, 0.7371, 0.9655], ["Si", 0.6664, 0.8609, 0.9059], ["Si", 0.3111, 0.7711, 0.6518], ["Si", 0.731, 0.5493, 0.7165], ["Sn", 0.0027, 0.5467, 0.8282], ["Si", 0.7447, 0.3084, 0.7378], ["O", 0.6812, 0.8028, 0.702], ["O", 0.9836, 0.4683, 0.9629], ["O", 0.4847, 0.4094, 0.8109], ["O", 0.8445, 0.7125, 0.7217], ["O", 0.8737, 0.1881, 0.6196], ["O", 0.9936, 0.2078, 0.9443], ["O", 0.9937, 0.2203, 0.8086], ["O", 0.1556, 0.9511, 0.6133], ["O", 0.1797, 0.5517, 0.8254], ["O", 0.9928, 0.8562, 0.9196], ["O", 0.7439, 0.706, 0.6479], ["Si", 0.136, 0.9833, 0.9061], ["O", 0.314, 0.7247, 0.6206], ["O", 0.356, 0.7945, 0.9129], ["O", 0.9395, 0.9804, 0.7192], ["O", 0.8705, 0.7733, 0.8514], ["O", 0.7845, 0.9494, 0.8049], ["O", 0.7981, 0.014, 0.914], ["O", 0.4393, 0.188, 0.9656], ["O", 0.2632, 0.9777, 0.92], ["O", 0.1424, 0.505, 0.7192], ["O", 0.6549, 0.2007, 0.7621], ["O", 0.4611, 0.2224, 0.891], ["Sn", 0.3321, 0.1386, 0.7022], ["O", 0.6204, 0.2055, 0.6601], ["Si", 0.849, 0.4117, 0.9432], ["O", 0.7148, 0.7547, 0.8946], ["Si", 0.6367, 0.3126, 0.6845], ["O", 0.1753, 0.3693, 0.6229], ["O", 0.5808, 0.5448, 0.7163], ["O", 0.7523, 0.0651, 0.9669], ["O", 0.5969, 0.1954, 0.8454], ["O", 0.2553, 0.6571, 0.6766], ["Si", 0.5909, 0.1852, 0.6277], ["Si", 0.1176, 0.2554, 0.7868], ["Si", 0.9901, 0.8362, 0.9526], ["O", 0.412, 0.0885, 0.7328], ["O", 0.2695, 0.68, 0.7775], ["O", 0.1728, 0.8557, 0.7702], ["O", 0.008, 0.5243, 0.6199], ["O", 0.9766, 0.6483, 0.7984], ["O", 0.8392, 0.3649, 0.8217], ["O", 0.9967, 0.9093, 0.6574], ["Si", 0.5805, 0.639, 0.6395], ["O", 0.7632, 0.9554, 0.6537], ["O", 0.496, 0.6115, 0.6681], ["Sn", 0.4501, 0.1327, 0.9281], ["O", 0.1217, 0.9645, 0.8735], ["Si", 0.0079, 0.3652, 0.708], ["Si", 0.2896, 0.8146, 0.7609], ["Si", 0.2711, 0.5669, 0.7981], ["O", 0.9003, 0.335, 0.7338], ["O", 0.2082, 0.8357, 0.6551], ["O", 0.7934, 0.1267, 0.8444]]}, "structure_after_r2scan": {"lattice_angstrom": [[9.567, 5.524, 0.0], [-9.567, 5.524, 0.0], [0.0, 0.0, 48.211]], "sites_fractional": [["Ga", 0.0027, 0.5074, 0.5825], ["Ga", 0.1671, 0.8446, 0.5827], ["Ga", 0.9957, 0.9951, 0.5831], ["Ga", 0.1658, 0.3386, 0.5858], ["Ga", 0.3299, 0.6745, 0.5847], ["Ga", 0.3428, 0.1623, 0.5849], ["Ga", 0.4959, 0.499, 0.5813], ["Ga", 0.6773, 0.8384, 0.5818], ["Ga", 0.5068, 0.0015, 0.5789], ["Ga", 0.6701, 0.3389, 0.5787], ["Ga", 0.8349, 0.6721, 0.5757], ["Ga", 0.8389, 0.1757, 0.5822], ["N", 0.167, 0.6767, 0.5693], ["N", 0.3376, 0.9989, 0.568], ["N", 0.1707, 0.1675, 0.5729], ["N", 0.3314, 0.5065, 0.5704], ["N", 0.5035, 0.8326, 0.5692], ["N", 0.4984, 0.3348, 0.5685], ["N", 0.6653, 0.6677, 0.5685], ["N", 0.8354, 0.0086, 0.5675], ["N", 0.6699, 0.1694, 0.567], ["N", 0.8363, 0.5065, 0.5675], ["N", 0.0007, 0.8359, 0.5668], ["N", 0.0048, 0.3416, 0.5684], ["Ga", 0.1669, 0.6683, 0.5289], ["Ga", 0.3335, 0.9999, 0.528], ["Ga", 0.1676, 0.1676, 0.5302], ["Ga", 0.3314, 0.5008, 0.5294], ["Ga", 0.4996, 0.8323, 0.5285], ["Ga", 0.4987, 0.3327, 0.5282], ["Ga", 0.6651, 0.6668, 0.5275], ["Ga", 0.8336, 0.0018, 0.528], ["Ga", 0.6679, 0.1664, 0.5274], ["Ga", 0.8347, 0.5, 0.5272], ["Ga", 0.0018, 0.8351, 0.5269], ["Ga", 0.001, 0.3341, 0.5286], ["N", 0.0, 0.5, 0.5148], ["N", 0.1667, 0.8333, 0.5148], ["N", 0.0, 0.0, 0.5148], ["N", 0.1667, 0.3333, 0.5148], ["N", 0.3333, 0.6667, 0.5148], ["N", 0.3333, 0.1667, 0.5148], ["N", 0.5, 0.5, 0.5148], ["N", 0.6667, 0.8333, 0.5148], ["N", 0.5, 0.0, 0.5148], ["N", 0.6667, 0.3333, 0.5148], ["N", 0.8333, 0.6667, 0.5148], ["N", 0.8333, 0.1667, 0.5148], ["Ga", 0.0, 0.5, 0.4742], ["Ga", 0.1667, 0.8333, 0.4742], ["Ga", 0.0, 0.0, 0.4742], ["Ga", 0.1667, 0.3333, 0.4742], ["Ga", 0.3333, 0.6667, 0.4742], ["Ga", 0.3333, 0.1667, 0.4742], ["Ga", 0.5, 0.5, 0.4742], ["Ga", 0.6667, 0.8333, 0.4742], ["Ga", 0.5, 0.0, 0.4742], ["Ga", 0.6667, 0.3333, 0.4742], ["Ga", 0.8333, 0.6667, 0.4742], ["Ga", 0.8333, 0.1667, 0.4742], ["N", 0.1667, 0.6667, 0.461], ["N", 0.3333, 1.0, 0.461], ["N", 0.1667, 0.1667, 0.461], ["N", 0.3333, 0.5, 0.461], ["N", 0.5, 0.8333, 0.461], ["N", 0.5, 0.3333, 0.461], ["N", 0.6667, 0.6667, 0.461], ["N", 0.8333, 1.0, 0.461], ["N", 0.6667, 0.1667, 0.461], ["N", 0.8333, 0.5, 0.461], ["N", 0.0, 0.8333, 0.461], ["N", 1.0, 0.3333, 0.461], ["Ga", 0.1667, 0.6667, 0.4204], ["Ga", 0.3333, 1.0, 0.4204], ["Ga", 0.1667, 0.1667, 0.4204], ["Ga", 0.3333, 0.5, 0.4204], ["Ga", 0.5, 0.8333, 0.4204], ["Ga", 0.5, 0.3333, 0.4204], ["Ga", 0.6667, 0.6667, 0.4204], ["Ga", 0.8333, 1.0, 0.4204], ["Ga", 0.6667, 0.1667, 0.4204], ["Ga", 0.8333, 0.5, 0.4204], ["Ga", 0.0, 0.8333, 0.4204], ["Ga", 1.0, 0.3333, 0.4204], ["N", 0.0, 0.5, 0.4071], ["N", 0.1667, 0.8333, 0.4071], ["N", 0.0, 0.0, 0.4071], ["N", 0.1667, 0.3333, 0.4071], ["N", 0.3333, 0.6667, 0.4071], ["N", 0.3333, 0.1667, 0.4071], ["N", 0.5, 0.5, 0.4071], ["N", 0.6667, 0.8333, 0.4071], ["N", 0.5, 0.0, 0.4071], ["N", 0.6667, 0.3333, 0.4071], ["N", 0.8333, 0.6667, 0.4071], ["N", 0.8333, 0.1667, 0.4071], ["Ga", 0.0, 0.5, 0.3665], ["Ga", 0.1667, 0.8333, 0.3665], ["Ga", 0.0, 0.0, 0.3665], ["Ga", 0.1667, 0.3333, 0.3665], ["Ga", 0.3333, 0.6667, 0.3665], ["Ga", 0.3333, 0.1667, 0.3665], ["Ga", 0.5, 0.5, 0.3665], ["Ga", 0.6667, 0.8333, 0.3665], ["Ga", 0.5, 0.0, 0.3665], ["Ga", 0.6667, 0.3333, 0.3665], ["Ga", 0.8333, 0.6667, 0.3665], ["Ga", 0.8333, 0.1667, 0.3665], ["N", 0.1667, 0.6667, 0.3532], ["N", 0.3333, 1.0, 0.3532], ["N", 0.1667, 0.1667, 0.3532], ["N", 0.3333, 0.5, 0.3532], ["N", 0.5, 0.8333, 0.3532], ["N", 0.5, 0.3333, 0.3532], ["N", 0.6667, 0.6667, 0.3532], ["N", 0.8333, 1.0, 0.3532], ["N", 0.6667, 0.1667, 0.3532], ["N", 0.8333, 0.5, 0.3532], ["N", 0.0, 0.8333, 0.3532], ["N", 1.0, 0.3333, 0.3532], ["H", 0.3333, 1.0, 0.3321], ["H", 0.1667, 0.1667, 0.3321], ["H", 0.3333, 0.5, 0.3321], ["H", 0.5, 0.8333, 0.3321], ["H", 0.6667, 0.6667, 0.3321], ["H", 0.6667, 0.1667, 0.3321], ["H", 0.8333, 0.5, 0.3321], ["H", 0.0, 0.8333, 0.3321], ["H", 1.0, 0.3333, 0.3321], ["Ga", 0.9959, 0.4928, 0.9996], ["Ga", 0.1589, 0.8243, 0.0003], ["Ga", 0.0071, 0.9988, 0.0044], ["Ga", 0.1672, 0.3244, 0.9991], ["Ga", 0.3289, 0.663, 0.9999], ["Ga", 0.3391, 0.1639, 0.998], ["Ga", 0.4974, 0.4993, 0.0059], ["Ga", 0.6738, 0.8461, 0.9997], ["Ga", 0.4918, 0.9912, 0.9963], ["Ga", 0.6659, 0.3367, 0.9978], ["Ga", 0.8317, 0.6681, 0.0008], ["Ga", 0.8243, 0.1536, 0.0004], ["N", 0.1622, 0.6595, 0.0134], ["N", 0.3291, 0.9926, 0.0124], ["N", 0.1754, 0.1647, 0.0144], ["N", 0.3284, 0.4956, 0.013], ["N", 0.5009, 0.8314, 0.0123], ["N", 0.5011, 0.3346, 0.0133], ["N", 0.6623, 0.6701, 0.0128], ["N", 0.84, 0.9983, 0.0153], ["N", 0.6596, 0.1639, 0.0112], ["N", 0.8328, 0.5019, 0.0135], ["N", 0.9982, 0.8302, 0.0159], ["N", 0.9977, 0.3219, 0.0124], ["Ga", 0.1653, 0.6658, 0.0536], ["Ga", 0.3327, 0.9988, 0.0529], ["Ga", 0.169, 0.1671, 0.0542], ["Ga", 0.331, 0.4994, 0.0542], ["Ga", 0.5002, 0.8339, 0.0531], ["Ga", 0.5003, 0.3316, 0.0541], ["Ga", 0.6678, 0.6688, 0.0542], ["Ga", 0.8342, 0.0, 0.055], ["Ga", 0.6646, 0.1661, 0.0526], ["Ga", 0.8336, 0.5003, 0.0535], ["Ga", 0.0003, 0.8327, 0.055], ["Ga", 0.9998, 0.3316, 0.0532], ["N", 0.0, 0.5, 0.0671], ["N", 0.1667, 0.8333, 0.0671], ["N", 0.0, 0.0, 0.0671], ["N", 0.1667, 0.3333, 0.0671], ["N", 0.3333, 0.6667, 0.0671], ["N", 0.3333, 0.1667, 0.0671], ["N", 0.5, 0.5, 0.0671], ["N", 0.6667, 0.8333, 0.0671], ["N", 0.5, 0.0, 0.0671], ["N", 0.6667, 0.3333, 0.0671], ["N", 0.8333, 0.6667, 0.0671], ["N", 0.8333, 0.1667, 0.0671], ["Ga", 0.0, 0.5, 0.1077], ["Ga", 0.1667, 0.8333, 0.1077], ["Ga", 0.0, 0.0, 0.1077], ["Ga", 0.1667, 0.3333, 0.1077], ["Ga", 0.3333, 0.6667, 0.1077], ["Ga", 0.3333, 0.1667, 0.1077], ["Ga", 0.5, 0.5, 0.1077], ["Ga", 0.6667, 0.8333, 0.1077], ["Ga", 0.5, 0.0, 0.1077], ["Ga", 0.6667, 0.3333, 0.1077], ["Ga", 0.8333, 0.6667, 0.1077], ["Ga", 0.8333, 0.1667, 0.1077], ["N", 0.1667, 0.6667, 0.121], ["N", 0.3333, 1.0, 0.121], ["N", 0.1667, 0.1667, 0.121], ["N", 0.3333, 0.5, 0.121], ["N", 0.5, 0.8333, 0.121], ["N", 0.5, 0.3333, 0.121], ["N", 0.6667, 0.6667, 0.121], ["N", 0.8333, 1.0, 0.121], ["N", 0.6667, 0.1667, 0.121], ["N", 0.8333, 0.5, 0.121], ["N", 0.0, 0.8333, 0.121], ["N", 1.0, 0.3333, 0.121], ["Ga", 0.1667, 0.6667, 0.1616], ["Ga", 0.3333, 1.0, 0.1616], ["Ga", 0.1667, 0.1667, 0.1616], ["Ga", 0.3333, 0.5, 0.1616], ["Ga", 0.5, 0.8333, 0.1616], ["Ga", 0.5, 0.3333, 0.1616], ["Ga", 0.6667, 0.6667, 0.1616], ["Ga", 0.8333, 1.0, 0.1616], ["Ga", 0.6667, 0.1667, 0.1616], ["Ga", 0.8333, 0.5, 0.1616], ["Ga", 0.0, 0.8333, 0.1616], ["Ga", 1.0, 0.3333, 0.1616], ["N", 0.0, 0.5, 0.1749], ["N", 0.1667, 0.8333, 0.1749], ["N", 0.0, 0.0, 0.1749], ["N", 0.1667, 0.3333, 0.1749], ["N", 0.3333, 0.6667, 0.1749], ["N", 0.3333, 0.1667, 0.1749], ["N", 0.5, 0.5, 0.1749], ["N", 0.6667, 0.8333, 0.1749], ["N", 0.5, 0.0, 0.1749], ["N", 0.6667, 0.3333, 0.1749], ["N", 0.8333, 0.6667, 0.1749], ["N", 0.8333, 0.1667, 0.1749], ["Ga", 0.0, 0.5, 0.2155], ["Ga", 0.1667, 0.8333, 0.2155], ["Ga", 0.0, 0.0, 0.2155], ["Ga", 0.1667, 0.3333, 0.2155], ["Ga", 0.3333, 0.6667, 0.2155], ["Ga", 0.3333, 0.1667, 0.2155], ["Ga", 0.5, 0.5, 0.2155], ["Ga", 0.6667, 0.8333, 0.2155], ["Ga", 0.5, 0.0, 0.2155], ["Ga", 0.6667, 0.3333, 0.2155], ["Ga", 0.8333, 0.6667, 0.2155], ["Ga", 0.8333, 0.1667, 0.2155], ["N", 0.1667, 0.6667, 0.2288], ["N", 0.3333, 1.0, 0.2288], ["N", 0.1667, 0.1667, 0.2288], ["N", 0.3333, 0.5, 0.2288], ["N", 0.5, 0.8333, 0.2288], ["N", 0.5, 0.3333, 0.2288], ["N", 0.6667, 0.6667, 0.2288], ["N", 0.8333, 1.0, 0.2288], ["N", 0.6667, 0.1667, 0.2288], ["N", 0.8333, 0.5, 0.2288], ["N", 0.0, 0.8333, 0.2288], ["N", 1.0, 0.3333, 0.2288], ["H", 0.3333, 1.0, 0.2499], ["H", 0.1667, 0.1667, 0.2499], ["H", 0.3333, 0.5, 0.2499], ["H", 0.5, 0.8333, 0.2499], ["H", 0.6667, 0.6667, 0.2499], ["H", 0.6667, 0.1667, 0.2499], ["H", 0.8333, 0.5, 0.2499], ["H", 0.0, 0.8333, 0.2499], ["H", 1.0, 0.3333, 0.2499], ["O", 0.0852, 0.8723, 0.8236], ["O", 0.6978, 0.323, 0.6151], ["O", 0.8727, 0.4845, 0.9182], ["O", 0.4065, 0.5855, 0.8101], ["O", 0.945, 0.3709, 0.677], ["Si", 0.8644, 0.0583, 0.8251], ["O", 0.9783, 0.5739, 0.8673], ["O", 0.4802, 0.2952, 0.6861], ["O", 0.9578, 0.0136, 0.8433], ["Si", 0.5979, 0.9131, 0.6406], ["O", 0.428, 0.1424, 0.617], ["O", 0.0891, 0.7885, 0.965], ["O", 0.5696, 0.7721, 0.6212], ["Si", 0.74, 0.2277, 0.8476], ["O", 0.7269, 0.8261, 0.7537], ["O", 0.1959, 0.1988, 0.7188], ["Si", 0.79, 0.0919, 0.9395], ["O", 0.3105, 0.6507, 0.9628], ["O", 0.9641, 0.1976, 0.7096], ["O", 0.6992, 0.433, 0.7418], ["O", 0.1303, 0.125, 0.916], ["O", 0.3411, 0.1538, 0.8406], ["O", 0.5402, 0.8394, 0.8809], ["Si", 0.3981, 0.7815, 0.9428], ["O", 0.206, 0.2843, 0.9639], ["Si", 0.5303, 0.5525, 0.8163], ["O", 0.7375, 0.466, 0.6882], ["Si", 0.4346, 0.8942, 0.8908], ["O", 0.7579, 0.2194, 0.9365], ["O", 0.5046, 0.5032, 0.619], ["O", 0.6598, 0.6529, 0.7962], ["O", 0.4082, 0.6531, 0.7162], ["O", 0.4203, 0.927, 0.7662], ["Si", 0.3619, 0.2221, 0.81], ["O", 0.4106, 0.1449, 0.7882], ["O", 0.7941, 0.3111, 0.8769], ["O", 0.5836, 0.0269, 0.6193], ["O", 0.8564, 0.8831, 0.6098], ["O", 0.7027, 0.3915, 0.9618], ["Si", 0.8412, 0.4712, 0.8856], ["O", 0.4661, 0.8679, 0.661], ["O", 0.541, 0.7757, 0.9346], ["O", 0.5377, 0.0283, 0.9102], ["O", 0.1833, 0.4019, 0.7813], ["O", 0.4324, 0.9275, 0.9599], ["Si", 0.4311, 0.1198, 0.8626], ["O", 0.2381, 0.7426, 0.7284], ["Si", 0.0309, 0.7893, 0.7942], ["Si", 0.7991, 0.8231, 0.7246], ["Si", 0.2545, 0.6294, 0.7094], ["O", 0.7211, 0.5122, 0.8799], ["O", 0.0264, 0.1472, 0.76], ["Si", 0.5328, 0.6498, 0.7], ["O", 0.237, 0.071, 0.6657], ["O", 0.6519, 0.2181, 0.7099], ["Si", 0.0341, 0.1257, 0.7273], ["O", 0.2103, 0.1945, 0.8001], ["Si", 0.7116, 0.6464, 0.8696], ["O", 0.0365, 0.0026, 0.9645], ["Si", 0.0907, 0.156, 0.9461], ["Si", 0.4613, 0.089, 0.7624], ["Si", 0.8357, 0.8639, 0.6432], ["Si", 0.141, 0.9336, 0.6476], ["Sn", 0.9941, 0.3582, 0.6382], ["O", 0.3688, 0.9492, 0.8674], ["O", 0.9209, 0.8314, 0.7825], ["Si", 0.7652, 0.8089, 0.7852], ["O", 0.5831, 0.5928, 0.848], ["Si", 0.0017, 0.897, 0.8486], ["O", 0.8277, 0.7392, 0.9663], ["Si", 0.6337, 0.8285, 0.906], ["Si", 0.2979, 0.7617, 0.6521], ["Si", 0.71, 0.5336, 0.7163], ["Sn", 0.9826, 0.52, 0.829], ["Si", 0.7222, 0.2986, 0.7386], ["O", 0.68, 0.7976, 0.7017], ["O", 0.9634, 0.4359, 0.9641], ["O", 0.4748, 0.3887, 0.8106], ["O", 0.8302, 0.6936, 0.7219], ["O", 0.8626, 0.1826, 0.6197], ["O", 0.957, 0.1756, 0.9453], ["O", 0.9741, 0.1976, 0.8085], ["O", 0.1447, 0.9424, 0.6137], ["O", 0.1613, 0.5311, 0.8258], ["O", 0.9753, 0.8484, 0.9201], ["O", 0.7295, 0.6966, 0.6468], ["Si", 0.1191, 0.9763, 0.9067], ["O", 0.3028, 0.7191, 0.6205], ["O", 0.3261, 0.7766, 0.9129], ["O", 0.9474, 0.9614, 0.7196], ["O", 0.8576, 0.7522, 0.8543], ["O", 0.7649, 0.9278, 0.8049], ["O", 0.7633, 0.9827, 0.9148], ["O", 0.4262, 0.1852, 0.9643], ["O", 0.2413, 0.9675, 0.922], ["O", 0.1386, 0.4714, 0.7169], ["O", 0.6323, 0.1849, 0.762], ["O", 0.4434, 0.1983, 0.8919], ["Sn", 0.3156, 0.1426, 0.7019], ["O", 0.6174, 0.195, 0.6601], ["Si", 0.8272, 0.386, 0.9452], ["O", 0.687, 0.725, 0.8956], ["Si", 0.6269, 0.298, 0.6847], ["O", 0.1634, 0.3632, 0.6232], ["O", 0.564, 0.5359, 0.7143], ["O", 0.7256, 0.017, 0.97], ["O", 0.5759, 0.1692, 0.846], ["O", 0.2397, 0.6442, 0.6762], ["Si", 0.5793, 0.1799, 0.628], ["Si", 0.1017, 0.2364, 0.7874], ["Si", 0.9804, 0.831, 0.9529], ["O", 0.3815, 0.0875, 0.734], ["O", 0.2627, 0.6646, 0.7784], ["O", 0.154, 0.831, 0.7718], ["O", 0.9982, 0.5173, 0.6198], ["O", 0.9561, 0.6235, 0.7999], ["O", 0.8183, 0.3394, 0.8228], ["O", 0.9818, 0.8977, 0.657], ["Si", 0.5661, 0.6331, 0.639], ["O", 0.7497, 0.9468, 0.6529], ["O", 0.4846, 0.6121, 0.6677], ["Sn", 0.4353, 0.1079, 0.9289], ["O", 0.1092, 0.9538, 0.8741], ["Si", 0.9819, 0.3514, 0.7086], ["Si", 0.2686, 0.7906, 0.7609], ["Si", 0.2546, 0.5463, 0.7988], ["O", 0.8871, 0.3566, 0.7343], ["O", 0.1962, 0.8271, 0.6556], ["O", 0.7732, 0.1006, 0.8448]]}, "definitions": "The barrier for holes is the channel's valence edge less the insulator's, and that for electrons is the insulator's conduction edge less the channel's. By our own rule, the glass's valence edge passes over one filled level for every 20 anions, which in oxides usually puts it 0.2 to 0.7 eV under the highest, and with nitrogen can put it further. Its conduction edge passes over up to as many empty levels that are spread over fewer than ten atoms.", "run_times": ["r²SCAN and HSE06 on the channel's crystal (4 atoms): 11 s on 16 vCPUs (Intel Xeon).", "melt, quench and vibrations of the glass with PET-MAD, 6 runs (117 atoms): 1,488 to 1,783 s each on 4 vCPUs (Intel Xeon).", "r²SCAN relaxation of the glass in the DFT code, 6 runs (117 atoms): 205 to 580 s each on 16 vCPUs (AMD EPYC, Intel Xeon).", "levels of the glass in the DFT code, once with HSE06 and twice with dielectric-dependent PBE0, 6 runs (117 atoms): 222 to 464 s each on 16 vCPUs (AMD EPYC).", "melt and quench of the insulator on the channel with PET-MAD, 10 runs (297 atoms): 711 to 2,022 s each on 16 vCPUs (AMD EPYC, Intel Xeon).", "r²SCAN relaxation of the stack in the DFT code, 10 runs (387 atoms): 517 to 1,446 s each on 16 vCPUs (AMD EPYC, Intel Xeon)."]}